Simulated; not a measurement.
{"formula": "Y2RhIn8", "space_group": "P4/mmm", "property": "optical response and colour of a metal", "method": {"name": "r²SCAN", "program": "dft", "known_error": "In our tests on 21 metals, its reflectance near 633 nm missed the measured one by 4 percentage points in the median, but by 19 to 28 in copper, TiN and AuAl₂, and in an earlier test by 38 in VN."}, "notes": ["The spectrum is that of independent particles, without local fields or spin–orbit coupling. The free electrons' damping isn't calculated, but taken as 0.1 eV. The transitions between bands are smeared by 0.1 eV, and their lifetimes, which would smooth peaks and dips, are left out.", "A reflectance is a flat surface's at normal incidence, and the colour is that of its mirror reflection in daylight. They and ε are means over polarisations. The film is free-standing and has that mean ε, and the sunlight is AM1.5G. The sphere is far smaller than the wavelength, and a value for a range is a mean over photon energy.", "The lowest plasmon is taken as the first energy at which ε₁ rises through zero with an ε₂ under 2, or under 5 if that zero is sharp. The strongest peak of energy loss can lie far higher. Over 8 eV ε₁ often grazes zero, so the plasmon can be many eV wide, and another zero could have counted. Its energy hasn't been tested against measurement."], "structure": {"cell": {"a": 4.616, "c": 12.095}, "sites": [["Y", "2g", 0, 0, 0.3093], ["Rh", "1a", 0, 0, 0], ["In", "2e", 0, 0.5, 0.5], ["In", "2h", 0.5, 0.5, 0.307], ["In", "4i", 0, 0.5, 0.1225]], "relaxed_in": "r²SCAN", "starting_structure": "a calculated one, made by putting other elements into a structure from the Materials Project or the Crystallography Open Database and relaxing it with the learned potential PET-OMat"}, "values": {"unscreened_plasma_energy_of_free_electrons_eV": 4.85, "least_unscreened_plasma_energy_over_polarisations_eV": 3.55, "polarisation_of_plasmon_and_onset": "across c", "lowest_plasmon_eV": 12.21, "interband_onset_eV": null, "reflectance_percent": {"450 nm": 63, "550 nm": 66, "633 nm": 64, "650 nm": 64}, "permittivity_at_633_nm": {"ε1": -5.3, "ε2": 28}, "interband_ε2": {"0.5 eV": 46, "0.75 eV": 40, "1 eV": 43, "1.25 eV": 39, "1.5 eV": 34, "2 eV": 28, "3 eV": 12, "5 eV": 7.1}, "plasmonic_quality_−ε1/ε2_at_633_nm": 0.19, "colour_CIELAB": {"L*": 85, "a*": -2, "b*": 2, "C*": 3}, "sunlight_absorbed_by_an_opaque_piece_percent": 34, "daylight_through_a_10_nm_film_percent": 16, "width_of_hyperbolic_range_eV": 0.0, "absorption_of_a_small_sphere_in_water_um2_per_um3": {"400 to 700 nm": 14, "700 to 1350 nm": 4.0}, "mean_interband_ε2_from_800_to_2500_nm": 40}, "ground_state": {"method": "r²SCAN", "program": "dft", "energy_above_hull_meV_per_atom": 0, "magnetic_order": "none"}, "notes_on_the_results": {"notes": ["The free electrons' plasma energy is 4.85 eV (5.4 across c and 3.6 along c). The plasmon is given for light polarised across c, where the crystal conducts best. With the transitions between bands, the lowest plasmon lies at 12.21 eV, where that polarisation's ε₁ rises through zero and ε₂, with the free electrons' part, is 0.38.", "For light polarised across c, the ε₂ of the transitions between bands is already over 1 at 0.3 eV, the lowest energy that is looked at, so no onset is given. A clear window, in which it stays under 1 just above the plasmon, is looked for only where the plasmon lies under 5 eV.", "At 633 nm, by axis, ε is −9.3 + 24i across c and 2.9 + 35i along c. Depending on the polarisation, it reflects 65% across c and 61% along c, a contrast of 4 points.", "The absorption of a small sphere of it in water has no strong, clear peak between 0.5 and 5 eV, but rises to 76 μm² per μm³ by 5 eV. The sphere's plasmon needs ε₁ near −3.5 and a small ε₂.", "From 0.61 eV to 1.07 eV, ε₁ is negative for one polarisation and positive for another, and that is the widest of several such stretches. But to count as hyperbolic it has to be larger in size than ε₂ in both, and no such range is 0.05 eV wide. Within that stretch it comes nearest at 0.88 eV, where ε is −13 + 39i across c and 14 + 57i along c."]}, "run_times": {"this_property": ["r²SCAN single point with independent-particle optics (11 atoms, 256 k-points, 128-point k-mesh for the optics, 162 bands, k·p interpolation between the k-points): 97 s on 4 vCPUs (AMD EPYC)."]}}